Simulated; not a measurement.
{"formula": "Co2Ir", "space_group": "Immm", "property": "magnetic ground state among collinear orders", "method": {"name": "r²SCAN", "program": "dft", "known_error": "On metals of V to Ni other than oxides and halides in our tests, it told rightly whether a magnet has a net moment or is an antiferromagnet in 82 of 96, made strong magnets' net moments 14% too large on average, and gave moments to 13 of 22 that have no magnetic order. Its competing phases and elements may have used any of our builds. Put on one zero, their energies agreed within 0.13 meV per atom in nine of ten, but about one magnetic run in fifty ended in another state."}, "notes": ["The moments are spins alone, and a site's is that within a sphere whose radius is about 0.4 of its atom's shortest bond.", "The values with spin–orbit coupling rest on a further run, with no atom moved and the spins started along c. All the others leave it out.", "Moments that are too large can reverse the polarisation's sign, as they do in iron.", "r²SCAN puts the magnetic metals Cr, Fe and Co too low in energy beside many of their compounds, so one that has been made can seem unstable, most of all where that element is among its competing phases.", "In our tests r²SCAN made most magnetic metals' net moments too large, a few by over half. A weak moment can be several times too large, and even a large one may not be real.", "The magnetic orders were compared without spin–orbit coupling, which is strong on Ir, and can change which is lowest."], "caution": "Some of these results are doubtful; see the notes after them.", "structure": {"cell": {"a": 2.65, "b": 3.601, "c": 7.781}, "sites": [["Co", "4i", 0, 0, 0.3313], ["Ir", "2a", 0, 0, 0]], "relaxed_in": "r²SCAN", "starting_structure": "a calculated one from the Alexandria database"}, "values": {"magnetic_order": "ferromagnetic", "kind_of_order_is_decided_in_this_method": true, "net_moment_μB_per_formula_unit": 4.88, "magnetisation_T": 1.53, "site_moments_μB": {"Co": 2.1, "Ir": 0.87}, "spin_polarisation_at_fermi_level_percent": -56, "with_spin_orbit": {"sizes_of_spin_moments_μB": {"Co": 2.09, "Ir": 0.83}, "net_spin_moment_μB_per_formula_unit": 4.81}, "without_it_on_the_same_k_points": {"sizes_of_spin_moments_μB": {"Co": 2.1, "Ir": 0.87}, "net_spin_moment_μB_per_formula_unit": 4.88}, "list_of_orders": [{"order": "parallel spins", "energy_meV_per_magnetic_atom": 0}, {"order": "spins opposed in none of the Co–Co pairs at 2.57 Å and all at 2.63 Å (no moment on Ir)", "energy_meV_per_magnetic_atom": 91}, {"order": "spins opposed in half of the Co–Co pairs at 2.57 Å, 2/5 of the Co–Ir pairs at 2.59 Å and none of the Co–Co pairs at 2.63 Å (0.3 μB on Ir)", "energy_meV_per_magnetic_atom": 116}, {"order": "spins opposed in all of the Co–Co pairs at 2.57 Å and all at 2.63 Å (no moment on Ir)", "energy_meV_per_magnetic_atom": 138}]}, "ground_state": {"method": "r²SCAN", "program": "dft", "energy_above_hull_meV_per_atom": 54}, "notes_on_the_results": {"notes": ["By their coarse meshes of k-points, the list's energies can be several meV off.", "The polarisation is averaged over about 0.1 eV, and is negative since it favours the minority spin.", "Another structure of this formula, one from Alexandria in space group Cm, lies 33 meV per atom below the crystal.", "This is the lowest state found from 15 collinear starts. The list's distances and energies, per Co, are from rougher runs with fewer k-points, on the structure relaxed from parallel spins. With the two compared states relaxed and with the full k-points, the best other state lies 77 meV per Co higher. The list leaves out further states, from +186 up."]}}